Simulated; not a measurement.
{"formula": "Ru2HfSi", "space_group": "Fm-3m", "property": "Seebeck coefficient against doping and temperature", "of": {"carriers": "electrons"}, "method": {"name": "Boltzmann equation at a constant relaxation time, on HSE06's bands with spin–orbit coupling, as our own script fitted them to its levels and r²SCAN's", "program": "The DFT code and BoltzTraP2 26.3.1", "known_error": "In our tests on 16 doped crystals with gaps under 1 eV in r²SCAN, it missed 66 measured coefficients by 20 μV/K in the median, and nine in ten by under 70."}, "notes": ["BoltzTraP2 interpolated the bands from 206 k-points that symmetry leaves distinct, and misses further points near the edges by about 1 meV.", "In an intermetallic compound of a transition metal, HSE06 can make the gap far too wide.", "Each mass is that of one parabolic band with as many electrons and the same conductivity or Seebeck coefficient. Those are of the electrons alone, and count the undoped crystal's own among them.", "While one sign of carrier conducts, the coefficient depends on how the relaxation time changes with energy, and not on its length. The second set of values has scattering in proportion to the density of states, which in doped crystals missed measurements by more, nearly always falling short, and sometimes had the wrong sign.", "Doping only moves the Fermi level in the static crystal's bands, which is crude at 10²¹ per cm³. Phonon drag and polarons are left out, and whether the crystal can be so doped or so heated isn't calculated.", "The remaining notes are on the crystal's structure and ground state.", "In an intermetallic compound, boride, carbide or silicide of a transition metal, the gap in r²SCAN can be too wide as well as too narrow."], "caution": "Some of these results are doubtful; see the notes after them.", "structure": {"cell": {"a": 6.146}, "sites": [["Ru", "8c", 0.25, 0.25, 0.25], ["Hf", "4a", 0, 0, 0], ["Si", "4b", 0.5, 0.5, 0.5]], "relaxed_in": "r²SCAN", "starting_structure": "a calculated one from the Open Quantum Materials Database"}, "values": {"net_doping_per_cm3": [1e+18, 1e+19, 1e+20, 1e+21], "seebeck_coefficient_microvolt_per_K": {"300 K": [-686, -487, -291, -110], "600 K": [-743, -558, -360, -166], "900 K": [74, -535, -398, -202]}, "seebeck_coefficient_with_scattering_by_density_of_states_microvolt_per_K": {"300 K": [-646, -448, -255, -90], "600 K": [-295, -521, -329, -138], "900 K": [451, 201, -344, -170]}, "conductivity_over_relaxation_time_1e18_per_ohm_m_s": {"300 K": [0.035, 0.35, 3.5, 34], "600 K": [0.033, 0.33, 3.3, 31], "900 K": [0.14, 0.31, 3.0, 28]}, "undoped_seebeck_coefficient_microvolt_per_K": {"600 K": 379, "900 K": 263}, "undoped_seebeck_coefficient_with_scattering_by_density_of_states_microvolt_per_K": {"600 K": 636, "900 K": 423}, "undoped_conductivity_over_relaxation_time_1e18_per_ohm_m_s": {"600 K": 0.0073, "900 K": 0.17}, "undoped_carriers_of_each_sign_per_cm3": {"600 K": 4.3e+16, "900 K": 1.1e+18}, "fermi_level_above_the_conduction_band_bottom_eV": {"300 K": [-0.14, -0.08, -0.02, 0.07], "600 K": [-0.34, -0.22, -0.1, 0.05], "900 K": [-0.51, -0.37, -0.19, 0.01]}, "conductivity_mass_in_electron_masses": {"300 K": [0.81, 0.81, 0.82, 0.83], "600 K": [0.86, 0.86, 0.87, 0.9], "900 K": [0.95, 0.95, 0.96, 1.0]}, "seebeck_mass_in_electron_masses": {"300 K": [4.4, 4.4, 4.4, 4.0], "600 K": [3.8, 3.8, 3.8, 3.5], "900 K": [3.4, 3.4, 3.4, 3.3]}, "highest_power_factor_over_relaxation_time_1e10_W_per_m_K2_s": {"300 K": 45, "600 K": 87, "900 K": 120}, "doping_at_that_power_factor_per_cm3": {"300 K": 6e+20, "600 K": 9e+20, "900 K": 1e+21}, "seebeck_coefficient_at_that_power_factor_microvolt_per_K": {"300 K": -152, "600 K": -172, "900 K": -202}, "gap_of_these_bands_eV": 0.8}, "ground_state": {"method": "r²SCAN", "program": "dft", "energy_above_hull_meV_per_atom": 0, "magnetic_order": "none"}, "notes_on_the_results": {"notes": ["The bands are r²SCAN's, corrected by a fit to HSE06's own levels at 50 k-points. Near the edges the fit misses a point that is left out of it by about 5 meV, on average.", "The bands have a gap of 0.80 eV, against a gap of 0.29 eV in r²SCAN with spin–orbit coupling.", "Within 0.3 eV of their bottom, the conduction bands have minima at X (3 valleys) and at Γ (one valley, 0.07 eV higher). Valleys with a barrier of under 15 meV between them count as one.", "The undoped crystal's own electrons and holes change the coefficient by 10 μV/K or more up to 10¹⁸ per cm³ at 600 K and up to 10¹⁹ at 900 K, and the second set's often at heavier doping and lower temperature too. Those values, of which some even have their sign reversed, hang on the gap, and on giving electrons and holes the same relaxation time.", "The undoped values hang on the gap, and the coefficient above all on the assumption that electrons and holes have the same relaxation time. At 600 K they hold only for a perfect crystal, since a real one's defects can outnumber so few carriers. At 300 K the gap is too wide for the sums to give them.", "The highest power factor is sought among the dopings of 10¹⁷ to 10²¹ per cm³ that give the coefficient the carriers' own sign, and leave the Fermi level within 0.5 eV of the gap. At 900 K it is still rising at one of those limits."]}, "run_times": {"this_property": ["r²SCAN+SOC single point with band energies, 7 runs (4 atoms, 7×7×7 k-mesh): from 6 s (bands at 4 k-points) to 16 s (bands at 93 k-points) on 4 vCPUs (AMD EPYC), summing to 65 s.", "Gaussian-process model of a hybrid's correction to the bands, 3 runs: 1 to 2 s each on 4 vCPUs (AMD EPYC), summing to 4 s.", "HSE06+SOC single point with band energies, 2 runs (4 atoms, 5×5×5 k-mesh, light settings): 21 s (bands at 18 k-points) and 26 s (bands at 22 k-points) on 16 vCPUs (AMD EPYC).", "BoltzTraP2, band interpolation and Boltzmann transport (4 atoms, 6 bands, 206 irreducible k-points): 22 s on 4 vCPUs (Intel Xeon).", "BoltzTraP2, band interpolation and search for valleys (4 atoms, 6 bands, 206 irreducible k-points): 26 s on 4 vCPUs (Intel Xeon).", "Together these used 20 vCPU-minutes."]}}